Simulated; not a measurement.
{"material": "amorphous SiO₂/largely crystalline HfO₂ with an oxide layer of 50% Ca and 50% Sm", "family": "dipole layers between amorphous silica and largely crystalline hafnia", "design": {"dopant": "Sm", "codopant": "Ca", "share": 50}, "added_cations_1e14_per_cm2": {"Ca": 3.63, "Sm": 3.63}, "method": "Learned potentials made this structure. NEP89 quenched the two films, and PET-MAD relaxed them, and then, with every mass set to 25 u, melted the middle of the stack at 5000 K, held it at 3200 K for 4.5 ps, cooled it to 1400 K in 9 ps and then to 100 K, and relaxed it. r²SCAN in our DFT code at 500 eV (PAW, Γ point, dipole correction) then relaxed it for up to 12 steps, towards 0.12 eV/Å. Atoms tagged 0 stayed where the potentials put them, and those tagged 2 moved as one body. The undoped stacks' and crystalline oxides' values were calculated beforehand in our DFT code, with the same PAW files. A threshold shift is the vacuum step of a blank, which is the same stack with a layer of HfO₂, less this stack's. The learned potential is poor for open 4f shells, so it melted Y in place of Sm, and only the DFT relaxation tells the two apart. There Sm is trivalent, with its 4f electrons held in the core, so their levels are left out of the gap.", "check_against_measurements": "This method missed its check: for six elements, differences between mean shifts were 0.32 V off, where 0.25 was allowed and predicting no change gives 0.44. That supports a large change's direction, and not its size. The other quantities are unchecked. No measured shift was compared for Ca. No measured shift was compared for Sm.", "limits": "There is no silicon channel, gate metal or fixed charge, and the layer was put at the interface by hand. The potentials have no explicit long-range electrostatics. PET-MAD's energies favour large dipoles more than r²SCAN's do, so it probably exaggerates differences between layers. The slab's free faces can set its gap. The melt's height is fixed by an assumed volume for each oxide, which the added thickness mostly repeats.", "note": "This is one small glass. Its step scatters from glass to glass by 0.6 to 1.2 V, depending on the layer, so only the mean of many is a prediction. A state's shares are as our DFT code divides it among the atoms, and another division would give other shares.", "caution": "Some of these results are doubtful; see the notes after them.", "zero_of_the_shifts": "The blank only adds HfO₂ to HfO₂, which should shift nothing, yet its vacuum step lies 0.26 ± 0.05 V from that of the stack with no layer, for an unknown cause. So the zero of these shifts is unsure by about that much, and those from the blank were mostly more negative than the measured ones.", "threshold_shift_of_all_cells_V": {"mean": -0.645, "standard_error": 0.078, "cells": 128, "mean_from_the_stack_with_no_layer": -0.38}, "r2SCAN": {"vacuum_step_hafnia_less_silica_eV": -1.924, "slab_gap_eV": 3.842, "highest_filled_state_shares": {"O": 0.94, "Si": 0.03, "Hf": 0.0, "Ca": 0.0, "Sm": 0.03}, "lowest_empty_state_shares": {"O": 0.4, "Si": 0.0, "Hf": 0.6, "Ca": 0.0, "Sm": 0.0}, "threshold_shift_V": 0.973, "largest_force_left_eV_per_angstrom": 0.304, "dopants": {"Ca": {"effective_coordination_number": 5.37, "oxygen_bond_angstrom": 2.396, "share_of_its_oxygens_on_Si": 0.65, "share_of_its_oxygens_on_Hf": 0.55}, "Sm": {"effective_coordination_number": 5.7, "oxygen_bond_angstrom": 2.326, "share_of_its_oxygens_on_Si": 0.67, "share_of_its_oxygens_on_Hf": 0.52}}, "Si_O_Si_bridges": 38, "oxygens_on_one_Si": 20, "O_O_bonds": 0}, "structure_from_the_learned_potentials": {"cell_angstrom": [10.5, 10.5, 29.0], "elements": "O O O O Si O O Si O O O Si O O Si O O Si O O O O O O O O O O Si O Si O Si O O Si O Si O O O O Si O Si O O Si O O Si Si Si O O Si O O O O O Si Si O Si Si O Si Si Si O O O O O O O O O O Hf Hf Hf Hf Hf O Hf O O Hf Hf O O O O O O O O Hf O O O Hf Hf O Hf O O Hf Hf O Hf O O Hf O O O O O O Hf O O Hf Hf Hf O O Hf Hf Hf O Hf O O O O O O O O O O O O O Ca O Ca Ca Sm Sm Sm O O O O Ca O Sm", "tags": "010000101011000010001100101101100111011101101010101010001111111000110110212121212221211122121222221122121221111222212111122112112111222211111221111111111111111111", "positions_angstrom": [[1.927, 1.31, 7.839], [10.019, 7.618, 10.192], [3.949, 4.829, 6.068], [0.362, 1.265, 5.718], [1.901, 1.433, 6.206], [4.692, 8.739, 5.584], [5.994, 6.664, 14.894], [2.369, 4.428, 6.198], [9.372, 10.28, 14.963], [0.579, 6.617, 7.642], [9.604, 5.264, 16.034], [5.005, 7.903, 15.156], [9.398, 4.539, 7.419], [5.057, 4.369, 8.268], [8.849, 8.543, 6.263], [2.846, 0.21, 5.692], [1.885, 4.103, 12.219], [0.757, 1.27, 8.955], [10.086, 7.746, 5.542], [2.122, 8.178, 6.063], [10.165, 9.549, 12.393], [9.484, 5.54, 11.998], [7.41, 8.107, 5.63], [7.438, 3.297, 8.644], [5.678, 2.611, 10.349], [5.612, 6.641, 6.877], [5.026, 7.886, 9.776], [3.73, 6.084, 12.763], [5.364, 5.053, 6.838], [9.276, 1.384, 11.517], [5.106, 0.072, 13.657], [6.166, 9.104, 7.702], [8.04, 3.655, 7.167], [5.527, 3.548, 16.233], [0.138, 5.142, 9.781], [8.734, 8.245, 9.432], [9.86, 1.13, 8.151], [10.114, 9.205, 13.998], [3.511, 1.562, 11.233], [0.794, 2.615, 9.79], [2.357, 2.89, 5.644], [8.62, 9.685, 10.156], [10.45, 6.292, 10.953], [6.804, 4.389, 6.356], [2.952, 1.572, 12.749], [1.598, 4.3, 7.653], [1.134, 9.019, 14.573], [5.981, 8.136, 6.394], [5.744, 0.668, 12.267], [1.528, 5.65, 5.443], [5.064, 1.205, 10.856], [9.491, 1.085, 6.564], [6.096, 3.874, 9.423], [8.904, 10.156, 6.112], [3.611, 9.394, 7.89], [0.962, 7.053, 6.124], [5.316, 0.937, 14.984], [1.392, 6.698, 11.672], [7.511, 7.238, 9.633], [0.64, 0.038, 10.074], [6.127, 5.219, 10.34], [9.79, 10.448, 11.055], [6.188, 6.881, 10.477], [8.875, 8.168, 7.838], [4.966, 9.235, 8.781], [0.256, 5.11, 8.157], [6.458, 7.13, 12.019], [8.988, 4.007, 15.213], [3.306, 9.262, 6.29], [2.227, 5.629, 12.611], [5.134, 0.055, 9.719], [8.444, 2.309, 6.344], [2.511, 6.631, 23.495], [2.481, 0.743, 19.815], [2.507, 1.382, 23.498], [0.86, 5.707, 17.805], [6.009, 9.071, 23.554], [2.15, 1.698, 15.68], [4.256, 1.421, 21.544], [5.961, 0.212, 19.873], [9.51, 5.26, 22.024], [4.259, 2.674, 23.128], [0.76, 7.923, 23.125], [4.11, 2.084, 16.114], [7.758, 7.924, 23.125], [0.476, 0.53, 17.672], [0.874, 7.1, 19.312], [9.507, 0.268, 19.902], [7.758, 1.424, 21.543], [0.759, 2.673, 23.126], [1.805, 3.53, 14.319], [2.51, 9.072, 23.557], [4.437, 0.521, 17.609], [0.761, 4.145, 21.737], [0.755, 1.423, 21.542], [2.51, 3.823, 23.555], [9.508, 6.628, 23.496], [7.756, 6.674, 21.541], [7.698, 5.205, 17.992], [0.61, 1.545, 19.359], [6.007, 6.63, 23.495], [9.509, 3.819, 23.549], [3.828, 3.004, 18.242], [2.512, 0.01, 22.029], [6.174, 9.463, 18.057], [6.009, 1.381, 23.498], [6.009, 5.26, 22.024], [9.4, 7.762, 14.232], [9.537, 5.477, 19.788], [7.793, 6.803, 19.377], [4.337, 1.45, 19.404], [7.759, 9.397, 21.738], [6.009, 0.01, 22.028], [9.51, 9.068, 23.549], [6.01, 3.822, 23.552], [7.769, 1.502, 19.454], [4.257, 6.671, 21.538], [7.699, 8.124, 17.803], [6.173, 2.722, 19.2], [4.317, 5.69, 17.866], [5.989, 5.499, 19.906], [4.259, 4.145, 21.738], [4.259, 7.922, 23.126], [0.72, 8.219, 17.545], [1.535, 5.572, 14.116], [7.76, 2.674, 23.126], [4.242, 6.88, 19.517], [9.676, 4.398, 18.016], [4.259, 9.395, 21.739], [2.532, 5.484, 19.858], [2.537, 4.543, 17.907], [5.881, 4.345, 18.038], [9.511, 0.01, 22.026], [0.763, 9.396, 21.739], [2.51, 5.26, 22.025], [7.759, 4.146, 21.736], [9.271, 2.761, 19.242], [7.758, 4.404, 14.271], [10.235, 3.28, 14.355], [2.703, 8.078, 19.232], [2.876, 4.128, 15.961], [9.509, 1.378, 23.498], [0.758, 6.671, 21.541], [3.46, 0.103, 13.325], [9.549, 7.961, 19.628], [5.187, 8.662, 16.59], [3.691, 2.73, 13.737], [8.933, 2.942, 16.49], [2.569, 9.322, 16.777], [3.394, 7.738, 15.176], [5.179, 4.705, 14.182], [2.781, 8.386, 13.102], [9.476, 9.401, 17.981], [10.453, 1.379, 15.727], [7.881, 6.5, 13.452], [1.386, 1.794, 13.006], [5.355, 9.0, 13.924], [5.877, 8.051, 19.485], [1.013, 3.218, 18.272], [0.617, 6.911, 15.635], [7.666, 0.33, 17.844], [10.393, 3.178, 11.559]]}, "structure_after_r2SCAN": {"cell_angstrom": [10.5, 10.5, 29.0], "elements": "O O O O Si O O Si O O O Si O O Si O O Si O O O O O O O O O O Si O Si O Si O O Si O Si O O O O Si O Si O O Si O O Si Si Si O O Si O O O O O Si Si O Si Si O Si Si Si O O O O O O O O O O Hf Hf Hf Hf Hf O Hf O O Hf Hf O O O O O O O O Hf O O O Hf Hf O Hf O O Hf Hf O Hf O O Hf O O O O O O Hf O O Hf Hf Hf O O Hf Hf Hf O Hf O O O O O O O O O O O O O Ca O Ca Ca Sm Sm Sm O O O O Ca O Sm", "tags": "010000101011000010001100101101100111011101101010101010001111111000110110212121212221211122121222221122121221111222212111122112112111222211111221111111111111111111", "positions_angstrom": [[1.927, 1.31, 7.839], [10.013, 7.856, 10.091], [3.949, 4.829, 6.068], [0.362, 1.265, 5.718], [1.901, 1.433, 6.206], [4.692, 8.739, 5.584], [5.926, 6.804, 14.904], [2.369, 4.428, 6.198], [9.289, 10.408, 14.9], [0.579, 6.617, 7.642], [9.684, 5.545, 15.633], [4.916, 8.034, 15.113], [9.398, 4.539, 7.419], [5.057, 4.369, 8.268], [8.849, 8.543, 6.263], [2.846, 0.21, 5.692], [2.074, 4.3, 11.866], [0.757, 1.27, 8.955], [10.086, 7.746, 5.542], [2.122, 8.178, 6.063], [9.834, 9.604, 12.303], [9.602, 5.902, 11.989], [7.41, 8.107, 5.63], [7.438, 3.297, 8.644], [5.719, 2.665, 10.362], [5.612, 6.641, 6.877], [5.023, 7.936, 9.839], [3.898, 6.343, 12.221], [5.364, 5.053, 6.838], [9.225, 1.527, 11.487], [5.308, 0.203, 13.586], [6.166, 9.104, 7.702], [8.04, 3.655, 7.167], [5.546, 3.962, 15.766], [0.024, 5.249, 9.753], [8.661, 8.386, 9.399], [9.86, 1.13, 8.151], [10.13, 9.444, 13.891], [3.583, 1.559, 11.163], [0.763, 2.675, 9.696], [2.357, 2.89, 5.644], [8.499, 9.862, 10.037], [10.477, 6.534, 10.813], [6.804, 4.389, 6.356], [3.109, 1.765, 12.688], [1.598, 4.3, 7.653], [1.182, 9.793, 14.195], [5.981, 8.136, 6.394], [5.875, 0.635, 12.12], [1.528, 5.65, 5.443], [5.138, 1.223, 10.772], [9.491, 1.085, 6.564], [6.112, 3.908, 9.41], [8.904, 10.156, 6.112], [3.611, 9.394, 7.89], [0.962, 7.053, 6.124], [5.682, 1.177, 14.788], [1.539, 6.915, 11.168], [7.494, 7.353, 9.731], [0.585, 0.098, 10.12], [6.165, 5.253, 10.326], [9.655, 10.578, 10.986], [6.178, 6.911, 10.544], [8.875, 8.168, 7.838], [4.966, 9.235, 8.781], [0.256, 5.11, 8.157], [6.491, 7.026, 12.109], [9.156, 4.202, 14.884], [3.306, 9.262, 6.29], [2.402, 5.87, 12.081], [5.162, 0.105, 9.623], [8.444, 2.309, 6.344], [2.558, 7.018, 23.069], [2.56, 1.068, 19.385], [2.554, 1.769, 23.072], [0.86, 6.011, 17.53], [6.056, 9.458, 23.128], [2.41, 2.296, 15.468], [4.303, 1.808, 21.118], [6.006, 0.592, 19.481], [9.557, 5.647, 21.598], [4.307, 3.062, 22.702], [0.808, 8.31, 22.7], [4.394, 2.368, 15.74], [7.805, 8.311, 22.699], [0.691, 0.809, 17.221], [0.892, 7.47, 18.933], [9.543, 0.594, 19.449], [7.806, 1.811, 21.117], [0.807, 3.06, 22.7], [1.996, 3.988, 14.015], [2.557, 9.459, 23.131], [4.544, 0.815, 17.262], [0.808, 4.532, 21.312], [0.802, 1.81, 21.116], [2.557, 4.21, 23.129], [9.555, 7.015, 23.07], [7.804, 7.061, 21.115], [7.777, 5.534, 17.564], [0.656, 1.816, 18.92], [6.055, 7.017, 23.07], [9.557, 4.206, 23.123], [3.932, 3.349, 17.768], [2.559, 0.397, 21.603], [6.171, 9.792, 17.734], [6.056, 1.768, 23.072], [6.056, 5.647, 21.599], [9.812, 7.94, 14.311], [9.544, 5.814, 19.42], [7.834, 7.148, 18.955], [4.41, 1.844, 19.003], [7.806, 9.784, 21.312], [6.056, 0.397, 21.602], [9.557, 9.455, 23.123], [6.057, 4.209, 23.126], [7.823, 1.835, 19.02], [4.304, 7.058, 21.113], [7.606, 8.409, 17.322], [6.245, 3.09, 18.718], [4.356, 6.032, 17.504], [6.037, 5.871, 19.47], [4.306, 4.532, 21.312], [4.306, 8.309, 22.7], [0.852, 8.496, 17.146], [1.685, 5.983, 13.555], [7.807, 3.062, 22.7], [4.321, 7.292, 19.085], [9.735, 4.699, 17.658], [4.306, 9.782, 21.313], [2.61, 5.905, 19.478], [2.578, 4.867, 17.619], [5.936, 4.741, 17.576], [9.558, 0.397, 21.6], [0.81, 9.783, 21.313], [2.557, 5.647, 21.6], [7.806, 4.533, 21.311], [9.325, 3.077, 18.84], [7.898, 4.539, 13.948], [10.448, 3.623, 13.986], [2.743, 8.488, 18.914], [2.616, 4.918, 15.665], [9.557, 1.765, 23.072], [0.806, 7.058, 21.115], [3.641, 0.354, 13.392], [9.55, 8.299, 19.116], [4.912, 8.727, 16.613], [3.886, 3.022, 13.515], [9.162, 3.15, 16.128], [2.629, 9.76, 16.873], [3.319, 7.963, 14.88], [5.434, 5.097, 13.48], [2.755, 8.668, 12.879], [9.477, 9.715, 17.289], [10.825, 1.52, 15.071], [8.088, 6.778, 13.632], [1.547, 2.017, 12.934], [5.497, 9.154, 13.989], [5.986, 8.445, 19.23], [1.102, 3.549, 18.029], [1.091, 6.996, 15.421], [7.632, 0.662, 17.436], [10.335, 3.413, 11.452]]}, "notes_on_the_results": {"known_limit": "Where our DFT code holds a lanthanide's 4f shell in the core, it uses pslibrary's PAW files with an added f projector. That projector was set by agreement with VASP, so a repeat in VASP isn't wholly independent. "}, "run_times": ["melt and quench of 2 cells with the learned potential PET-MAD, 64 runs (162 atoms): 2,143 to 5,808 s each on 4 vCPUs (AMD EPYC, Intel Xeon).", "r²SCAN relaxation in our DFT code, 128 runs (162 atoms): 126 to 911 s each on 16 vCPUs (AMD EPYC, Intel Xeon).", "HSE06 single point in our DFT code, 4 runs (162 atoms): 661 to 1,191 s each on 16 vCPUs (AMD EPYC, Intel Xeon)."]}